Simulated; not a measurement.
{"formula": "AgNO3", "space_group": "Pbca", "property": "spin–orbit splittings at the band edges", "method": {"name": "r²SCAN with spin–orbit coupling", "program": "dft", "known_error": "In our tests on 11 semiconductors with no atom heavier than tellurium, r²SCAN's split-off energies were typically 5% under the measured ones (in Carrier and Wei, arXiv:cond-mat/0403409), while its gaps are usually too narrow, and its spin splittings have had only one test against measurement (Sakano et al., arXiv:1205.3005)."}, "notes": ["The bands, and so the gap, were made self-consistent with spin–orbit coupling, with no atom moved.", "The crystal has an inversion, which with time reversal keeps every level twofold, so no band's spins are split.", "The remaining notes are on the crystal's structure and ground state.", "r²SCAN puts Cu's and Ag's filled d levels too high, so such a compound's gap is typically 0.8 to 1.5 eV too narrow, and can close."], "structure": {"cell": {"a": 6.945, "b": 7.258, "c": 10.09}, "sites": [["Ag", "8c", 0.1113, 0.0253, 0.1199], ["N", "8c", 0.1251, 0.133, 0.4033], ["O", "8c", 0.0055, 0.2101, 0.3292], ["O", "8c", 0.1324, 0.1702, 0.5252], ["O", "8c", 0.2379, 0.0153, 0.356]], "relaxed_in": "r²SCAN", "starting_structure": "a measured one from the Crystallography Open Database"}, "values": {"r²SCAN_gap_without_the_coupling_eV": 2.4, "r²SCAN_gap_with_the_coupling_eV": 2.38, "valence_top_at": "Γ", "conduction_bottom_at": "Γ", "valence_spin_splitting_meV": 0, "valence_spin_splitting_coefficient_α_eV_Å": 0, "conduction_spin_splitting_meV": 0, "conduction_spin_splitting_coefficient_α_eV_Å": 0}, "ground_state": {"method": "r²SCAN", "program": "dft", "energy_above_hull_meV_per_atom": 0, "magnetic_order": "none"}, "notes_on_the_results": {"notes": ["Without the coupling, neither edge is a threefold level that lies clear of the other bands, so no split-off energy is given."]}, "run_times": {"this_property": ["r²SCAN+SOC single point with band energies (40 atoms, 24 k-points, with a search for the band edges over many further k-points): 32 s on 16 vCPUs (AMD EPYC)."]}}